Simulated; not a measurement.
{"formula": "EuCoTeO6", "space_group": "P-31c", "property": "effective masses", "method": {"name": "r²SCAN+U without spin–orbit coupling or phonons, as the bare bands' conductivity masses, averaged over each edge's carriers at 300 K", "program": "The DFT code and BoltzTraP2 26.3.1"}, "notes": ["A carrier's mass is the harmonic mean over directions.", "The distance to the next band is the least at one k-point, among the states within 0.1 eV of the edge.", "The masses are averaged over magnetic domains.", "Spin–orbit coupling on its heavy atoms can change the masses markedly.", "The moments are held in their order, which a real crystal may have lost at 300 K. Another order, even of nearly the same energy, can halve or double a heavy mass.", "Values are capped at 50 mₑ. A heavier mass is only rough, and the interpolation's noise can make it far too light.", "These masses can depend strongly on the U, and with the same U two codes differed by a quarter in one of our tests. Real carriers in such a crystal may hop as small polarons, which are left out.", "Coordinates of k are in the reciprocal axes of the conventional cell.", "The remaining notes are on the crystal's structure and ground state.", "r²SCAN puts Eu's filled 4f levels too high, which narrows the gap of a compound of divalent Eu or closes it, and its volume can be 5% too small. It also binds trivalent Eu too weakly, by about 0.6 eV for each Eu atom beyond its usual error, in our test against measurement.", "Beside the open 4f shell of trivalent Ce, Eu or Yb, the gap in r²SCAN+U usually opens at the 4f levels, and was 4 to 8 times too narrow in our tests on five oxides.", "r²SCAN+U can choose the wrong magnetic order, or give one to a crystal that really has none."], "caution": "Some of these results are doubtful; see the notes after them.", "values": {"electron_mass_mₑ": "over 50", "electron_masses_by_direction_mₑ": {"in the ab plane": "over 50", "along c": "over 50"}, "electron_density_of_states_mass_mₑ": 29, "effective_density_of_conduction_states_at_300_K_per_cm3": 4e+21, "conduction_bottom_at": "L", "distance_to_the_next_conduction_band_of_its_spin_eV": 2.62, "hole_mass_mₑ": 11, "hole_masses_by_direction_mₑ": {"in the ab plane": 8.9, "along c": 19}, "hole_density_of_states_mass_mₑ": 12, "effective_density_of_valence_states_at_300_K_per_cm3": 1.1e+21, "valence_top_at": "M", "distance_to_the_next_valence_band_of_its_spin_eV": 0.05}, "structure": {"cell": {"a": 5.023, "c": 10.108}, "sites": [["Eu", "2b", 0, 0, 0], ["Co", "2c", "1/3", "2/3", 0.25], ["Te", "2d", "2/3", "1/3", 0.25], ["O", "12i", 0.0027, 0.3693, 0.1443]], "relaxed_in": "r²SCAN+U (U = 2.3 eV on Co)", "starting_structure": "a guess, made by putting other elements into another crystal's structure, and relaxing or resizing it with learned potentials"}, "ground_state": {"method": "r²SCAN+U", "program": "dft", "energy_above_hull_meV_per_atom": 0, "magnetic_order": "antiferromagnetic"}, "notes_on_the_results": {"notes": ["Electrons, whose edge lies at L: 100 mₑ in the ab plane and 290 along c, with a harmonic mean of 130. Their density-of-states mass, with all bands and valleys, is 29.5 mₑ. At the edge's own wavevector, the next band of its spin lies 2.76 eV higher. Among the states within 0.1 eV of the edge, that vertical distance falls to about 2.62 eV.", "HSE06 puts the valence top near k = (0.6, −0.3, 0.5), so the holes' masses may differ from these.", "The gap of these bands, 0.45 eV, is well under HSE06's, 2.75, so their edges may be other states than the real ones, or have other shapes.", "The remaining notes are on the crystal's structure and ground state.", "Its Eu has a moment of about 6 μB, which marks it as trivalent, or nearly so. The real trivalent ion has no moment in its ground state, since its orbital moment, which is left out here, cancels its spin. r²SCAN+U also puts its one empty majority-spin 4f level at or just above the Fermi level, which closes any real gap or makes it far too narrow.", "A distortion to a lower symmetry strains the crystal by up to 0.5% and shifts atoms by up to 0.01 Å, which is averaged out in the structure that is given."], "on_the_method": {"known_error": "We have no test on magnets or on bands as narrow as its electrons' and holes', whose masses depend strongly on the functional and the U, and whose real carriers often hop as small polarons."}}, "run_times": {"this_property": ["r²SCAN+U single point with band energies, 4 runs (18 atoms, 180 k-points, spin-polarised): from 46 s (bands at 301 k-points) to 4.4 min (bands at 320 k-points) on 16 vCPUs, summing to 7.4 min.", "BoltzTraP2, band interpolation and Boltzmann transport (18 atoms, 12 bands, 385 irreducible k-points): 6 s on 4 vCPUs (Intel Xeon).", "Together these used 2.0 vCPU-hours."]}}